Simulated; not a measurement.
{"formula": "Y6Sc2Ag", "space_group": "P4_2/mnm", "property": "electric field gradients and quadrupole couplings", "method": {"name": "r²SCAN", "program": "dft", "known_error": "In our tests on 74 crystals, none a known magnet or with a U, 83 quadrupole couplings lay typically 10% from the measured ones, but small ones can be far off, and in four salts with nearly degenerate d orbitals Fe's Mössbauer splittings were mostly 1.6 to 3 times too large."}, "notes": ["The gradients are for atoms at rest. Vzz is the tensor's principal value of largest size. A coupling is the size of eQVzz/h, for the isotope's tabulated quadrupole moment Q (Stone, IAEA, INDC(NDS)-0833, 2021). A site's number counts its element's sites in the structure's order.", "The gradients are those of the magnetic state, whose order, uneven filling of the orbitals or slight distortion can give a site a gradient or an asymmetry that the structure's symmetry forbids. Where it makes a site's atoms differ, the largest is given. An NQR line leaves out the hyperfine field of that order, which would split it.", "The remaining notes are on the crystal's structure and ground state.", "r²SCAN can give a metal moments that are too large, or that the real one lacks, and can choose the wrong order."], "caution": "Some of these results are doubtful; see the notes after them.", "structure": {"cell": {"a": 10.011, "c": 5.313}, "sites": [["Y", "4f", 0.3788, 0.3788, 0], ["Y", "8i", 0.0401, 0.3126, 0], ["Sc", "4g", 0.2852, 0.7148, 0], ["Ag", "2a", 0, 0, 0]], "relaxed_in": "r²SCAN", "starting_structure": "a calculated one from the Alexandria database"}, "values": {"sites": {"Y1": {"Vzz_1e21_V_per_m2": -3.23, "asymmetry": 0.37}, "Y2": {"Vzz_1e21_V_per_m2": -2.38, "asymmetry": 0.06}, "Sc": {"Vzz_1e21_V_per_m2": 0.88, "asymmetry": 0.66, "Vzz_axis": "at right angles to c", "isotope": "45Sc", "quadrupole_coupling_size_MHz": 4.66, "highest_NQR_line_MHz": 0.953}, "Ag": {"Vzz_1e21_V_per_m2": 1.21, "asymmetry": 0.59}}}, "ground_state": {"method": "r²SCAN", "program": "dft", "energy_above_hull_meV_per_atom": 102, "magnetic_order": "antiferromagnetic"}, "notes_on_the_results": {"notes": ["At Y1, Y2 and Ag, a coarser mesh of k-points may change the gradient by up to a quarter, or by 0.04 × 10²¹ V/m² where it is small."]}, "run_times": {"this_property": ["r²SCAN single point with electric field gradients, 2 runs (18 atoms, spin-polarised): 2.8 min (160 k-points) and 4.3 min (350 k-points) on 16 vCPUs (Intel Xeon)."]}}